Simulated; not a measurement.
{"formula": "KBaAmO4", "space_group": "I4mm", "property": "refractive index and optical absorption", "method": {"name": "r²SCAN by independent particles, moved to HSE06's gap, without excitons, local fields, phonons or spin–orbit coupling", "program": "dft", "known_error": "We have no test on magnets, and in our tests on 54 other crystals with direct gaps over 1.2 eV, it missed the refractive index measured below the gap by 3% on average."}, "notes": ["Spin–orbit coupling, which is left out, splits a partly filled f shell, and may change the gap and this spectrum markedly.", "The onsets share the error of HSE06's gap. We have no test on such magnets, and in our tests on four magnetic dioxides of actinides HSE06 missed the measured gap by 0.3 eV on average.", "The remaining notes are on the crystal's structure and ground state.", "Nearly all the compounds of Am from which the hull is built are copies of like elements' compounds, so a missing competing phase is likelier than usual.", "A partly filled 5f shell has several states in r²SCAN, and a calculation can end in one that is up to 0.1 eV per atom above the lowest, with another gap and another ranking of the magnetic orders. In our tests against measurement, r²SCAN bound trivalent americium too weakly, by about 0.8 eV for each Am atom, and tetravalent by 0.4. So it can make americium divalent where it really isn't.", "r²SCAN puts the filled 5f levels of americium too high and the empty ones too low, so the real gap may be much wider than r²SCAN's, as it was by 1.5 to 2 eV in our tests of three dioxides.", "With spin–orbit coupling a gap in r²SCAN is usually too narrow, so it needn't be nearer the real one than the gap without.", "r²SCAN can choose the wrong magnetic order, or give one to a crystal that really has none."], "caution": "Some of these results are doubtful; see the notes after them.", "values": {"refractive_index_at_long_wavelengths": 2.0, "electronic_permittivity": 3.98, "refractive_index_at_589_nm": 2.06, "refractive_index_at_589_nm_by_polarisation": {"across c": 2.02, "along c": 2.13}, "birefringence_at_long_wavelengths": 0.104, "birefringence_at_589_nm": 0.102, "abbe_number": 20, "onset_of_direct_absorption_at_1_per_μm_eV": 3.16, "onset_above_band_gap_eV": 0.06, "onset_of_direct_absorption_at_10_per_μm_eV": 4.34, "direct_absorption_at_589_nm_per_μm": 0, "efficiency_of_an_ideal_solar_cell_0.5_μm_thick_by_direct_absorption_percent": 2.3}, "structure": {"cell": {"a": 4.337, "c": 13.181}, "sites": [["K", "2a", 0, 0, 0], ["Ba", "2a", 0, 0, 0.2938], ["Am", "2a", 0, 0, 0.6428], ["O", "2a", 0, 0, 0.4901], ["O", "2a", 0, 0, 0.7981], ["O", "4b", 0, 0.5, 0.153]], "relaxed_in": "r²SCAN", "starting_structure": "a guess, made by putting other elements into another crystal's structure, with its cell estimated from like compounds, by learned potentials and a fit to DFT's volumes"}, "ground_state": {"method": "r²SCAN", "program": "dft", "energy_above_hull_meV_per_atom": 0, "magnetic_order": "antiferromagnetic"}, "notes_on_the_results": {"notes": ["Every transition is moved up by 1.78 eV, which makes the least direct gap 3.11 eV, as in HSE06. That is also its band gap, to within 0.02 eV.", "The transition across r²SCAN's least direct gap is forbidden or nearly so: its Kane energy 2|p|²/m is under 0.01 eV. The first transition at that point whose mean Kane energy is 1 eV or more lies 2.91 eV higher.", "The polarisations' onsets lie close together: their spread, from where one reaches 1 per μm to where all do, is 0.04 eV.", "Up to 10 eV, the mean ε₂, smoothed by 0.1 eV, has 5 peaks, of which the lowest in energy and the most prominent are 0.60 at 3.3 eV, 3.3 at 4.9 eV, 8.9 at 6.7 eV and 4.1 at 8.6 eV.", "Sunlight (AM1.5G) offers 1.4 mA/cm² above the band gap of 3.10 eV, of which a film 500 nm thick on a mirror, with no reflection at its front, absorbs 0.9. With only the radiative loss of a perfect absorber with that gap, a film's efficiency would be 2.3%. That is as uncertain as the absorption near the edge.", "The shift exceeds the gap that it corrects, so the strength of the absorption near the edge is uncertain. Where that absorption is strong, the index is uncertain too, even at long wavelengths. In a magnet one shift for all transitions is crude, and those within an ion's own shell, which colour many such crystals, are missing. With Am, spin–orbit coupling could lower the edge by anything from almost nothing to about 1.2 eV, and no value from this spectrum is corrected for that. If p, d or f levels of Am form a band edge, spin–orbit coupling mixes them, which can brighten a weak or forbidden transition, though not one that parity forbids. r²SCAN misplaces the f levels of Am, so the transitions from or to them are unreliable.", "The remaining notes are on the crystal's structure and ground state.", "One compound that might be among its lowest competing phases, Ba₁₇Am₁₁O₄₂ (structure by analogy, space group P-1, with 70 atoms in its primitive cell), went uncalculated, so the energy above the hull may be too low.", "The ground state's moments on americium are the spins alone, without the orbital moments that spin–orbit coupling brings. The real moments on americium, and their order, may be quite different, or they may vanish."]}, "run_times": {"this_property": ["HSE06 single point with band energies (14 atoms, 36 k-points, bands at 6 k-points, spin-polarised): 3.6 min on 16 vCPUs (Intel Xeon).", "PBEsol+U single point, 2 runs (14 atoms, 3×3×3 k-mesh, spin-polarised): 19 to 27 s each on 4 vCPUs (Intel Xeon).", "PBEsol+U search for the lowest filling of the orbitals (14 atoms, 3×3×3 k-mesh, spin-polarised, light settings): 19 s on 4 vCPUs (Intel Xeon).", "HSE06 single point (14 atoms, 36 k-points, spin-polarised): 1.9 min on 16 vCPUs (Intel Xeon).", "r²SCAN single point with independent-particle optics, 2 runs (14 atoms, 144 k-points, spin-polarised): 51 s (1 k-point for the optics, 54 empty bands) and 29 min (84 empty bands, k·p interpolation between the k-points) on 16 vCPUs (Intel Xeon).", "Together these used 9.5 vCPU-hours."]}}